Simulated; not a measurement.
{"formula": "Ag3ReCl2F6", "space_group": "C2/m", "property": "band gap", "method": {"name": "HSE06, without phonons or spin–orbit coupling", "program": "dft", "known_error": "In our one test on a magnet of a 4d or 5d metal HSE06's gap was about 2 eV wider than the measured one, and in 44 magnetic insulators of 3d metals it missed by 0.7 eV on average."}, "notes": ["Whether the gap is direct is judged in the zone of the magnetic cell, which is twice as large as the crystal's primitive cell and folds its bands.", "HSE06 with spin–orbit coupling isn't set up here for magnets.", "Spin–orbit coupling, which is left out, may change this gap.", "The remaining notes are on the crystal's structure and ground state.", "The magnetic orders were compared without spin–orbit coupling, which is strong on Re, and can change which is lowest.", "r²SCAN can choose the wrong magnetic order, or give one to a crystal that really has none."], "structure": {"cell": {"a": 13.47, "b": 7, "c": 4.514, "beta": 91.01}, "sites": [["Ag", "2a", 0, 0, 0], ["Ag", "4f", 0.25, 0.25, 0.5], ["Re", "2d", 0, 0.5, 0.5], ["Cl", "4i", 0.1789, 0, 0.1715], ["F", "4i", 0.3821, 0, 0.726], ["F", "8j", 0.0626, 0.3069, 0.7313]], "relaxed_in": "r²SCAN", "starting_structure": "a calculated one from the Alexandria database"}, "values": {"band_gap_eV": 1.41, "gap_type": "indirect", "least_direct_gap_eV": 1.48, "band_gap_with_spin_orbit_eV": null}, "ground_state": {"method": "r²SCAN", "program": "dft", "energy_above_hull_meV_per_atom": 5, "band_gap_eV": 0.2, "band_gap_with_spin_orbit_eV": 0.21, "magnetic_order": "antiferromagnetic"}, "run_times": {"this_property": ["HSE06 single point with band energies (24 atoms, 18 k-points, bands at 5 k-points, spin-polarised): 83 s on 16 vCPUs (AMD EPYC)."]}}